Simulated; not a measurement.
{"formula": "Tl4HgI6", "space_group": "P4/mnc", "property": "large polarons", "method": {"name": "r²SCAN+rVV10, by Fröhlich's model and Feynman's solution of it, from the band masses, the Born charges and the vibrations at Γ, with the response to a field in r²SCAN", "program": "dft", "known_error": "In our tests on six simple semiconductors and halides, the electrons' coupling lay within 20% of the value that follows from measurements in five (listed by Devreese, arXiv:cond-mat/0004497) and was half of it in CuCl (whose measured phonon we took from memory), and holes, edges of d or f bands and compounds of Pb, Bi or Po weren't tested."}, "notes": ["Spin–orbit coupling is left out. Where an edge is made of the levels of Tl or Hg or I, other than s levels, it can change that carrier's mass severalfold, and the other values change with the mass.", "Masses are in electron masses, at the polar phonons' energy from each band edge, and α is the Fröhlich coupling. The model leaves out short-range forces, which can trap a carrier whatever its α.", "The remaining notes are on the crystal's structure and ground state.", "Without spin–orbit coupling, the gap in r²SCAN+rVV10 of a halide of Tl or Pb is typically about 10% too narrow."], "caution": "Some of these results are doubtful; see the notes after them.", "values": {"electron_frohlich_coupling": null, "electron_polaron_binding_meV": null, "electron_polaron_mass_m_e": null, "hole_frohlich_coupling": null, "hole_polaron_binding_meV": null, "hole_polaron_mass_m_e": null, "mean_longitudinal_polar_phonon_meV": null}, "structure": {"cell": {"a": 9.321, "c": 9.296}, "sites": [["Tl", "8g", 0.1458, 0.6458, 0.25], ["Hg", "2a", 0, 0, 0], ["I", "4e", 0, 0, 0.2917], ["I", "8h", 0.1444, 0.327, 0]], "relaxed_in": "r²SCAN+rVV10", "starting_structure": "a measured one from the Crystallography Open Database"}, "ground_state": {"method": "r²SCAN+rVV10", "program": "dft", "energy_above_hull_meV_per_atom": 0, "magnetic_order": "none"}, "notes_on_the_results": {"notes": ["A polar vibration is so soft that the coupling depends on small errors in the forces. The lowest polar one lies at 9 cm⁻¹, and its kinetic energy is 78% Hg and 18% Tl. Adding (2.5 meV)² to the square of each vibration's energy changes the coupling by more than our limit of 8%.", "ε∞ is 6.47 and ε₀ is too large to be sure of, and 1/ε∞ − 1/ε₀, as a mean over directions, is 0.133. The longitudinal polar modes that screen most lie between 2 and 11 meV. One mean stands for them only roughly. Of all this, only ε∞ counts as a value.", "Electrons, at Γ: the conductivity mass is 0.33, and α uses ⟨√m⟩² = 0.40. Summed over the polar modes, α is 3.79, and with a mean phonon of 8 meV the length √(ħ/2mω) is 34.7 Å. The polaron is bound by 31.3 meV, and its mass is 1.1. With the band's anisotropy, the coupling is taken to add to the polaron's mass as α = 4.55 would in a round band. By direction and band, the masses run from about 0.16 to 0.77 or more, so one mass stands for them only roughly. None of these numbers for the electrons counts as a value, since they rest on that soft vibration.", "Holes, at Γ: the conductivity mass is 0.49, and α uses ⟨√m⟩² = 0.49. Summed over the polar modes, α is 4.12, and with a mean phonon of 8 meV the length √(ħ/2mω) is 31.4 Å. The polaron is bound by 34.2 meV, and its mass is 1.3. None of these numbers for the holes counts as a value, since they rest on that soft vibration.", "The lowest vibration at Γ, at 9 cm⁻¹, is too near zero to tell whether the crystal would distort.", "With so narrow a calculated gap, ε∞ and a light band's mass can be far off, and the polarons' values with them.", "The remaining notes are on the crystal's structure and ground state.", "The crystal's relaxation began in space group P4nc with 22 atoms in the primitive cell, and ended within 0.03 Å of the higher symmetry of space group P4/mnc."]}, "run_times": {"this_property": ["r²SCAN+rVV10 finite-difference Γ-point phonons with their ground state, 2 runs (22 atoms): 4.2 min (36 k-points) and 8.8 min (108 k-points) on 16 vCPUs (AMD EPYC).", "r²SCAN DFPT permittivity and Born charges with their ground state (22 atoms, 36 k-points, further k-points of its own for the field's response): 94 s on 16 vCPUs (AMD EPYC).", "r²SCAN+rVV10 single point with band energies (22 atoms, 3×3×3 k-mesh, bands at 49 k-points): 92 s on 16 vCPUs (Intel Xeon).", "Together these used 4.3 vCPU-hours."]}}